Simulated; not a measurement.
{"formula": "Sc5Mn", "space_group": "C2/m", "property": "magnetic ordering temperature, exchange couplings and magnons", "method": {"name": "r²SCAN linear response, with a classical Monte Carlo", "program": "The DFT code and UppASD 6.0.2"}, "notes": ["The spins are turned slightly, with all the electrons free to relax, and the energy is mapped on E = −Σ J e·e over pairs of unit vectors, so a positive J favours parallel spins.", "The response is on a k-mesh of 400 points, with 132 empty bands and a smearing of 0.1 eV.", "The Curie–Weiss temperature is much rougher than an ordering temperature, and can have the wrong sign where couplings compete.", "A coupling's neighbours are the number of such pairs that an atom of its first site has, on average.", "An element's sites are numbered as they come in the structure.", "The remaining notes are on the crystal's structure and ground state.", "r²SCAN can give a metal moments that are too large, or that the real one lacks, and can choose the wrong order."], "caution": "Some of these results are doubtful; see the notes after them.", "structure": {"cell": {"a": 11.254, "b": 3.49, "c": 7.518, "beta": 110.18}, "sites": [["Sc", "2a", 0, 0, 0], ["Sc", "4i", 0.3327, 0, 0.1905], ["Sc", "4i", 0.3543, 0, 0.6459], ["Mn", "2c", 0, 0, 0.5]], "relaxed_in": "r²SCAN", "starting_structure": "a calculated one from the Alexandria database"}, "values": {"neel_temperature_K": 504, "mean_field_temperature_K": 684, "curie_weiss_temperature_K": 215, "model_keeps_the_order": true, "magnon_bandwidth_meV": 203, "fastest_magnon_speed_km_per_s": 60, "slowest_magnon_speed_km_per_s": 33, "mean_spins_with_what_they_induce_μB": {"Mn": 2.3}, "chief_couplings": [{"pair": "Mn–Mn", "distance_Å": 3.49, "neighbours": 2, "spins": "parallel", "J_meV": 39.1}, {"pair": "Mn–Mn", "distance_Å": 5.89, "neighbours": 4, "spins": "opposed", "J_meV": -8.3}, {"pair": "Mn–Mn", "distance_Å": 6.98, "neighbours": 2, "spins": "parallel", "J_meV": 14.6}, {"pair": "Mn–Mn", "distance_Å": 7.69, "neighbours": 4, "spins": "opposed", "J_meV": -3.5}, {"pair": "Mn–Mn", "distance_Å": 8.29, "neighbours": 4, "spins": "opposed", "J_meV": -2.0}, {"pair": "Mn–Mn", "distance_Å": 9.29, "neighbours": 4, "spins": "parallel", "J_meV": 1.7}]}, "ground_state": {"method": "r²SCAN", "program": "dft", "energy_above_hull_meV_per_atom": 58, "magnetic_order": "antiferromagnetic"}, "notes_on_the_results": {"notes": ["In this calculation it is a metal. The moments on Sc2 (0.38 μB) and Sc3 (0.30 μB) count as induced, and not as spins.", "All of one atom's couplings add up to: Mn +177 meV. In such a sum each counts as positive where it favours this order. The model fades them out between 7 and 14 Å, and each sum is of the faded ones, though the chief couplings are given whole. In the model, parallel spins lie 61 meV per spin above this order, with the structure held.", "In the model this order is stable against every small turn, so no spiral, canting or other order lies lower.", "The magnons are from linear spin-wave theory without anisotropy. The higher magnons would be broadened by the electrons' spin flips."]}, "run_times": {"this_property": ["r²SCAN single point (12 atoms, 60 k-points, spin-polarised, light settings): 23 s on 4 vCPUs (AMD EPYC).", "r²SCAN single point with exchange couplings (12 atoms, 400 k-points, spin-polarised): 32 min on 16 vCPUs (AMD EPYC).", "UppASD, classical Heisenberg Monte Carlo temperature scan with the model's ground state and spin waves (2 spins and 82 couplings per cell, supercells of some thousands of spins): 31 s on 16 vCPUs (AMD EPYC).", "Together these used 8.7 vCPU-hours."]}}